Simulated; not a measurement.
{"formula": "La3Pd4Zn4", "space_group": "C2/m", "property": "orbital make-up of the electronic states", "method": {"name": "r²SCAN, with Löwdin's projections of the states", "program": "our DFT code", "known_error": "In our tests on 61 crystals, our DFT code and VASP agreed within 0.05 eV on a centre and 1 point on a share nine times in ten, but another choice of orbitals often changes a share by 10 to 60% of itself, and typically moves a centre by 0.1 eV, or by 0.3 for an early metal's d and 0.7 for a metal's p."}, "notes": ["Our DFT code projects the states on free atoms' orbitals, made orthogonal by Löwdin's method, and our own script averages over energy, so counts and shares are approximate.", "A shell's centre is the mean energy of the middle 80% of its filled states, over all its element's atoms, and its marks are the means around their 10% and 90% points. Its count includes its share of the bonds, so a formally empty shell has one too.", "In our tests against measurement (in arXiv:1505.05245 and arXiv:2007.11150), r²SCAN put the d states of Zn and Cd 1.6 to 3.2 eV too high.", "Energies are from the Fermi level, and states are counted down to −12 eV, or −17 for La 5d and Zn 3d. A shell may have gaps between its marks, so its centre is a mean and needn't be a level. Weight in a distant band can pull a mark far out, and the centre too.", "Densities of states are of both spins, and are converged to about 5%, except beside narrow peaks and in dips. Those at the Fermi level are averaged over about 0.1 eV, so beside a steep edge they take in its tail.", "The rest of the states lies in shells that aren't named, such as most elements' outer s, or in no orbital, as between the atoms. Most metals' empty p shells aren't projected on, so their neighbours' counts and shares take in part of that weight.", "The d shell of La is wide enough to take in part of the neighbours' states, so its weight in the filled states and at the Fermi level can be too high.", "The f shell of La is empty in the free atom, so its count is mixed in from other states, and its weight in the filled states and at the Fermi level depends much on the projection."], "caution": "The crystal's structure or ground state is in some doubt; see the notes after the results.", "structure": {"cell": {"a": 26.993, "b": 4.028, "c": 4.334, "beta": 96.97}, "sites": [["La", "2a", 0, 0, 0], ["La", "4i", 0.1475, 0, 0.6685], ["Pd", "4i", 0.306, 0, 0.7903], ["Pd", "4i", 0.4494, 0, 0.4138], ["Zn", "4i", 0.2516, 0, 0.2492], ["Zn", "4i", 0.4014, 0, 0.8762]], "relaxed_in": "r²SCAN", "starting_structure": "a calculated one from the Alexandria database"}, "values": {"filled_shells": {"La 5d": {"electrons_per_atom": 2.2, "centre_eV": -2.32, "lower_mark_eV": -5.3, "upper_mark_eV": -0.2}, "La 4f": {"electrons_per_atom": 0.2, "centre_eV": -1.94, "lower_mark_eV": -4.4, "upper_mark_eV": -0.2}, "Pd 4d": {"electrons_per_atom": 9.4, "centre_eV": -3.27, "lower_mark_eV": -4.4, "upper_mark_eV": -2.3}, "Zn 3d": {"electrons_per_atom": 10.0, "centre_eV": -7.42, "lower_mark_eV": -7.6, "upper_mark_eV": -7.2}}, "states_at_the_fermi_level_per_eV_per_atom": 0.6, "mean_states_per_eV_per_atom_in_ranges_from_the_fermi_level": {"−1.5 to 0 eV": 0.42, "−0.3 to 0 eV": 0.53, "0 to 0.3 eV": 0.71, "0 to 1.5 eV": 0.81}, "shares_at_the_fermi_level_percent": {"La 5d": 48, "Pd 4d": 9, "La 4f": 5, "Zn 3d": 1, "the rest": 38}, "states_at_the_fermi_level_per_eV_per_atom_of_its_element": {"La 5d": 1.07, "La 4f": 0.12, "Pd 4d": 0.14, "Zn 3d": 0.009}}, "ground_state": {"method": "r²SCAN", "program": "our DFT code", "energy_above_hull_meV_per_atom": 39, "magnetic_order": "none"}, "notes_on_the_results": {"notes": ["Within 1.5 eV of the Fermi level the density of states, per eV and atom and averaged over about 0.1 eV, is highest (1.02) at +1.00 eV. Within 1.5 eV of the Fermi level it is lowest (0.35) at −0.80 eV.", "The remaining notes are on the crystal's structure and ground state.", "The crystal lies 39 meV per atom above another structure of this formula, one from the Materials Project in space group Immm."]}, "run_times": {"this_property": ["Our DFT code, r²SCAN single point with density of states (11 atoms, 648 k-points, 4,335-point k-mesh for the density of states): 3.5 min on 16 vCPUs (Intel Xeon)."]}}